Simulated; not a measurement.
{"fragment": "SiHOC(CH3)(CHC(CH3)(O))", "formula": "SiC5H8O2", "face": "Rh(211)", "about": "Part of a network of reactions for the thermal atomic layer deposition of Rh on itself. The slab was cut from the crystal at rev-vdW-DF2's lattice (a = 3.811 Å), and is 8.4 Å thick, with its lowest 50% of atoms held. It has (111) terraces three atoms wide, between (100) steps. In rev-vdW-DF2's tests of this slab with Cl, CO and an adatom, a finer k-mesh than the energies' moved an energy of adsorption by up to 0.02 eV (1.3%), a wider cell (where the site was the same) by 0.006 eV (0.4%), and more held layers by 0.03 eV (1.7%), where the percentages are of those energies' mean size. The clean slab has no moment in rev-vdW-DF2, but r²SCAN+rVV10 has a magnetic state that is 2 meV an atom lower, which isn't used.", "method": "Plane-wave PAW DFT. rev-vdW-DF2 made the structures and vibrations, from starts that learned potentials proposed, and r²SCAN+rVV10, optB88-vdW and RPBE are single points on those structures. optB88-vdW is close kin to rev-vdW-DF2, so their agreement shows little, and RPBE has no dispersion, so it binds large fragments too weakly. A star marks what is adsorbed. Each fragment is alone in its cell on a clean face, where a film that grows is crowded and rough. Energies are electronic, with no zero-point energy unless they say so. The slab is Rh72, with its lowest 36 atoms held, in a cell of 1.07 nm² by 25 Å, with a dipole correction. Its k-mesh is 2×2 shifted for structures and 3×3 for energies, which are extrapolated from a Gaussian smearing of 0.2 eV. Each energy had a search for lower electronic states. rev-vdW-DF2's also tested for a magnet, and the other methods have spin only where it found one. Free molecules and solids were relaxed in rev-vdW-DF2 too, in cells and meshes of their own, and each method has one cutoff for them and the slab. Atoms count as bonded within 1.22 times the sum of their covalent radii plus 0.1 Å, and hollows of different stacking aren't told apart. Wavenumbers are with the slab held still, so by the reduced mass the stretch of a bond to one of its atoms is too low, by up to about half where that atom is much the lighter.", "search": "The learned potential PET-MAD relaxed 112 starts, which were made by docking it at random sites. It then tried 96 changes to the lowest. Another learned potential relaxed 144 more starts. DFT relaxed 6 of the proposed structures. Its state came from none of those searches' starts, but from a second search or a saddle's descent.", "known_errors": ["Against 9 binding energies of H, O and small molecules on Ru, Rh and Ir, derived from measurements, the mean absolute error was 0.33 eV (29% of the mean size) in rev-vdW-DF2, 0.49 (43%) in r²SCAN+rVV10, 0.33 (29%) in optB88-vdW and 0.29 (25%) in RPBE. In rev-vdW-DF2, all of them were too strong. RPBE's error is mostly that of NH₃ and two alkanes, which it binds too weakly or not at all. In rev-vdW-DF2, 7 differences between them of over 0.2 eV (0.61 on average) were 25% off, and 100% had the right sign. So rev-vdW-DF2 missed our pass mark (0.2 eV and 25%, with differences under 50% off and 85% right in sign). Trends between faces are barely tested. No measured case had a halogen, a precursor or a large ligand, or was on Mo or a compound.", "A random 75 early fragments were searched again, about three times as hard and from another seed. In rev-vdW-DF2 that found a state over 0.1 eV lower (3% of a mean formation energy) in 6 of them, by at most 0.8 eV. The larger ones among them had had about 50 to 65 starts on PET-MAD, where later ones have 112."], "first_starts_that_became_something_else_on_PET-MAD": {"SiOC(CH3)(CHC(CH3)(O))* + H*": 29, "cyclo[C(CH3)(CHC(CH3)(O))OSi]* + H*": 15, "cyclo[C(CH3)CHC(CH3)OSiO]* + H*": 7, "cyclo[C(CH3)CHC(CH3)OSiHO]*": 5, "others": 6}, "formation_energy_eV": {"reaction": "5 CH4(g) + 2 H2O(g) + SiH4(g) → SiHOC(CH3)(CHC(CH3)(O))* + 10 H2(g)", "rev-vdW-DF2": 1.37, "r²SCAN+rVV10": 1.4, "optB88-vdW": 1.42, "RPBE": 4.43, "range": "3.06 eV, 142% of their mean size (0.05 eV without RPBE)", "signs": "agree"}, "in_rev-vdW-DF2": {"bonded": "O to 1 Rh; C to 1 Rh (×2); Si to 5 Rh; H to 1 Rh", "bonds_to_the_slab_Å": {"O6–Rh(s)": [2.11], "C7–Rh(s)": [2.17], "C9–Rh(s)": [2.32], "Si15–Rh(s)": [2.32, 2.39, 2.41, 2.44, 2.8], "H16–Rh(s)": [1.65]}, "own_bonds_Å": {"C1–C5": 1.5, "C5–O6": 1.28, "C5–C7": 1.46, "C7–C9": 1.44, "C9–C10": 1.51, "C9–O14": 1.39, "O14–Si15": 1.7}, "bader_charge_e": 0.39, "bader_charges_e": {"C1": -0.0, "C5": 0.78, "O6": -1.09, "C7": -0.09, "C9": 0.47, "C10": 0.01, "O14": -1.32, "Si15": 1.56}, "work_function_eV": {"clean": 5.15, "with_it": 4.56}, "d_band_centre_of_the_bonded_atoms_when_clean_eV": -1.75, "largest_move_of_a_slab_atom_Å": 0.3, "wavenumbers_cm-1": "53 79 91 108 148 155 176 204 223 244 254 284 290 301 326 360 408 415 465 535 575 695 802 864 903 948 968 974 976 1087 1172 1263 1328 1333 1344 1378 1390 1412 1415 1440 1688 2845 2913 2917 2978 3005 3011 3032", "structure_Å": "C1 0.00 0.00 2.53; H2 -0.27 -0.03 3.61; H3 1.09 -0.05 2.45; H4 -0.46 -0.88 2.05; C5 -0.52 1.29 1.96; O6 0.23 2.33 2.01; C7 -1.92 1.33 1.55; H8 -2.43 0.36 1.53; C9 -2.77 2.48 1.65; C10 -2.38 3.73 2.40; H11 -2.35 3.50 3.49; H12 -1.36 4.09 2.15; H13 -3.14 4.51 2.25; O14 -4.14 2.26 1.78; Si15 -5.20 1.90 0.50; H16 -6.85 2.04 1.50; Rh(s) 0.73 3.03 0.08; Rh(s) -1.78 2.20 -0.43; Rh(s) -6.20 3.12 -1.36; Rh(s) -4.07 1.34 -1.46; Rh(s) -3.78 3.98 -0.72; Rh(s) -5.50 -0.42 0.01; Rh(s) -7.53 1.39 0.15"}, "doubts": ["Some of these results are doubtful; see the notes after them."], "notes_on_the_results": {"doubts": ["In DFT 5 of its 6 starts didn't stay whole, and the lowest of those became SiOC(CH3)(CHC(CH3)(O))* + H*, so this minimum may be a high and short-lived one, whose energy is no guide to how strongly the face binds it."]}, "run_times": ["a search for a fragment's poses with the learned potential PET-MAD (88 atoms): 904 s on 16 vCPUs (AMD EPYC).", "relaxations with a learned potential, and not DFT (88 atoms): 21 s on one shared H100.", "rev-vdW-DF2 relaxation of a slab, 7 runs (72 to 88 atoms): 34 to 729 s each on 16 vCPUs (AMD EPYC, Intel Xeon).", "rev-vdW-DF2 single point on a slab, with a search for lower electronic states, 3 runs (72 to 88 atoms): 25 to 374 s each on 16 vCPUs (AMD EPYC).", "r²SCAN+rVV10 single point on a slab, with a search for lower electronic states, 2 runs (72 to 88 atoms): 122 to 188 s each on 16 vCPUs (AMD EPYC).", "optB88-vdW single point on a slab, with a search for lower electronic states, 2 runs (72 to 88 atoms): 38 to 76 s each on 16 vCPUs (AMD EPYC, Intel Xeon).", "RPBE single point on a slab, with a search for lower electronic states, 2 runs (72 to 88 atoms): 29 to 60 s each on 16 vCPUs (AMD EPYC).", "rev-vdW-DF2 force constants of an adsorbate by finite differences in the DFT code, 3 runs (88 atoms): 643 to 2,033 s each on 16 vCPUs (AMD EPYC, Intel Xeon)."]}